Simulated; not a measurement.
{"formula": "K2PtCl6", "space_group": "Fm-3m", "property": "surface energy and band edges", "of": {"face": "(3 3 1)", "termination": "2 Cl (out of KCl3), with KCl (out of KCl3) at 1.06 Å and Pt at 1.60 Å beneath it as cut"}, "method": {"name": "r²SCAN+rVV10 on a slab, with HSE06 for the band edges that are marked so", "program": "dft", "known_error": "In our tests on ten faces, ionisation energies were on average 0.4 eV off in HSE06 and 0.8 in r²SCAN, and up to 1.1 and 1.7 too low (MgO), and seven faces' affinities 0.3 and 0.4 eV off on average, and up to 0.9 and 1.2; the surface energy is untested."}, "notes": ["The band edges are the crystal's own, and leave out the face's states in the gap.", "The cut isn't flat, but goes round some atoms.", "The cut breaks 17.7 K–Cl (3.42 Å) bonds per nm², for the two new faces together.", "The slab is bare and stoichiometric. A learned potential (PET-OMat) chose its cut and starting positions, from which r²SCAN+rVV10 relaxed it, with its middle held. A reconstruction may have been missed.", "The remaining notes are on the crystal's structure and ground state.", "In our tests on compounds of Rh, Ir, Pd, Pt or Au with oxygen or a halogen, the gap in r²SCAN+rVV10 was typically 30 to 50% narrower than HSE06's, which may itself be too wide.", "With spin–orbit coupling a gap in r²SCAN+rVV10 is usually too narrow, so it needn't be nearer the real one than the gap without."], "values": {"surface_energy_J_per_m2": 0.22, "ionisation_energy_eV": 7.37, "electron_affinity_eV": 5.42, "ionisation_energy_hse06_eV": 8.11, "electron_affinity_hse06_eV": 5.04, "gap_at_face_eV": 1.72, "filled_surface_states_above_valence_top_eV": 0.23, "tensile_surface_stress_averaged_over_directions_N_per_m": 0.0, "outer_atoms_move_out_from_slab_middle_A": {"Cl": -0.06}}, "structure": {"cell": {"a": 9.661}, "sites": [["K", "8c", 0.25, 0.25, 0.25], ["Pt", "4a", 0, 0, 0], ["Cl", "24e", 0.2407, 0, 0]], "relaxed_in": "r²SCAN+rVV10", "starting_structure": "a measured one from the Crystallography Open Database", "slab": {"atoms": 72, "thickness_A": 17.7, "surface_cell": {"a": 6.83, "b": 15.28, "gamma": 77.1}}}, "ground_state": {"method": "r²SCAN+rVV10", "program": "dft", "energy_above_hull_meV_per_atom": 0, "magnetic_order": "none"}, "notes_on_the_results": {"notes": ["The values leave out spin–orbit coupling, which takes the crystal's gap from 1.95 to 1.82 eV, and can move both band edges.", "The remaining notes are on the crystal's structure and ground state.", "An estimate puts this formula's other structure higher. It rests on a stored DFT result in the DFT code's r²SCAN, shifted by a fit to the scale of the DFT code's r²SCAN+rVV10. Only the shift depends on a structure that a learned potential relaxed."]}, "run_times": {"this_property": ["The learned potential PET-OMat, first guess at the structure, which DFT may not use (9 atoms): 7 s on 4 vCPUs (AMD EPYC).", "The learned potential PET-OMat, screening and relaxations of candidate slabs, 3 runs (at most 128 atoms): from 62 s (1 face) to 3.9 min (7 faces) on 16 vCPUs, summing to 6.3 min.", "r²SCAN+rVV10 relaxation in a fixed cell, 6 runs (cell with vacuum): from 12 s (36 atoms, 9 k-points, 2 steps) to 46 s (72 atoms, 9 k-points, 4 steps) on 16 vCPUs (AMD EPYC), summing to 2.4 min.", "r²SCAN+rVV10 single point, 8 runs: from 8 s (9 atoms, 45 k-points) to 28 s (27 atoms, 9 k-points, cell with vacuum) on 4 vCPUs (AMD EPYC), summing to 2.7 min.", "r²SCAN+rVV10 single point, 4 runs (cell with vacuum): from 14 s (45 atoms, 2 k-points) to 41 s (72 atoms, 9 k-points) on 16 vCPUs (AMD EPYC), summing to 90 s.", "r²SCAN+rVV10 single point with band energies, 3 runs (9 k-points, cell with vacuum): from 15 s (36 atoms, bands at 7 k-points) to 66 s (72 atoms, bands at 15 k-points) on 16 vCPUs (AMD EPYC), summing to 1.9 min.", "r²SCAN+rVV10 single point with band energies, 2 runs (9 atoms, bands at 1 k-point): 5 s (3×3×3 k-mesh) and 6 s (4×4×4 k-mesh) on 4 vCPUs (AMD EPYC).", "HSE06 single point (9 atoms, 4×4×4 k-mesh): 11 s on 16 vCPUs (AMD EPYC).", "HSE06 single point, 3 runs (cell with vacuum): from 19 s (27 atoms, 4 k-points) to 60 s (45 atoms, 2 k-points) on 16 vCPUs (AMD EPYC), summing to 2.1 min.", "Together these used 4.0 vCPU-hours.", "These runs were for 3 cuts of its faces together."]}}